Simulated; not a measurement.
{"formula": "CaAgP", "space_group": "P-62m", "property": "effective masses", "method": {"name": "HSE06 with spin–orbit coupling and without phonons, as the bare bands' conductivity masses, averaged over each edge's carriers at 300 K", "program": "dft"}, "caution": "Some of these results are doubtful; see the notes after them.", "values": {"electron_mass_mₑ": 0.067, "electron_mass_in_the_lightest_direction_mₑ": 0.038, "electron_mass_in_the_heaviest_direction_mₑ": 0.11, "electron_density_of_states_mass_mₑ": 0.066, "effective_density_of_conduction_states_at_300_K_per_cm3": 4.2e+17, "hole_mass_mₑ": 0.11, "hole_mass_in_the_lightest_direction_mₑ": 0.042, "hole_mass_in_the_heaviest_direction_mₑ": 0.44, "hole_density_of_states_mass_mₑ": 0.18, "effective_density_of_valence_states_at_300_K_per_cm3": 1.9e+18}, "structure": {"cell": {"a": 7.031, "c": 4.184}, "sites": [["Ca", "3f", 0.4119, 0, 0], ["Ag", "3g", 0.7482, 0, 0.5], ["P", "1a", 0, 0, 0], ["P", "2d", "1/3", "2/3", 0.5]], "relaxed_in": "r²SCAN", "starting_structure": "a measured one from the Crystallography Open Database"}, "ground_state": {"method": "r²SCAN", "program": "dft", "energy_above_hull_meV_per_atom": 0, "magnetic_order": "none"}, "notes_on_the_results": {"notes": ["Electrons at 300 K, from the DFT code's levels in HSE06, with spin–orbit coupling. The sums are on a k-mesh of 286,624 points, which is filled where there are carriers. HSE06's levels were found at 80 distinct points, and give a gap of 0.16 eV. The electrons lie in one valley at Γ.", "Over all their valleys, the conductivity mass is 0.11 mₑ in the ab plane and 0.038 along c, with a harmonic mean of 0.067. The density-of-states mass is 0.066 mₑ, and so the complexity factor is 1.0, which is that mass over the conductivity mass's harmonic mean in all three directions, both unrounded, to the power 3/2. Among the calculated states within 0.1 eV of the edge, the next band lies at least 1.19 eV higher at the same wavevector.", "The least direct gap is only 0.16 eV. Light masses often go nearly as that gap, and then share HSE06's error in it. Their mean at 300 K can be well above the mass at the edge itself.", "Holes at 300 K, from the DFT code's levels in HSE06, with spin–orbit coupling. The sums are on a k-mesh of 40,000 points, which is filled where there are carriers. HSE06's levels were found at 61 distinct points, and give a gap of 0.16 eV. The holes lie in one valley at Γ.", "Over all their valleys, the conductivity mass is 0.44 mₑ in the ab plane and 0.042 along c, with a harmonic mean of 0.11. The density-of-states mass is 0.18 mₑ, and so the complexity factor is 2.1, which is that mass over the conductivity mass's harmonic mean in all three directions, both unrounded, to the power 3/2. Among the calculated states within 0.1 eV of the edge, the next band lies at least 0.66 eV lower at the same wavevector.", "The remaining notes are on the crystal's structure and ground state.", "The ground state's bands, in r²SCAN, touch or overlap only slightly, and that functional can close a real gap."], "on_the_method": {"known_error": "We have no test on so narrow a gap, and in our tests on 15 crystals without moments and with gaps over 1 eV, HSE06's electron masses were typically 10% from the measured ones, while holes' are less sure."}}, "run_times": {"this_property": ["HSE06 single point with band energies, 3 runs (9 atoms, 112 k-points): from 21 s (bands at 1 k-point) to 66 s (bands at 3 k-points) on 16 vCPUs (AMD EPYC), summing to 2.0 min.", "r²SCAN single point with band energies, 2 runs (9 atoms, 45 k-points, bands at 45 k-points): 29 to 31 s each on 4 vCPUs (Intel Xeon).", "HSE06+SOC single point with band energies, 26 runs (9 atoms, 45 k-points): from 77 s (bands at 1 k-point) to 6.8 min (bands at 8 k-points) on 16 vCPUs, summing to 84 min.", "Together these used 23 vCPU-hours."]}}